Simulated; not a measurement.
{"step": "RhCl(PF3)2* → RhCl(PF3)* + PF3*", "covered_by": "H*, 20 in the cell, or 12.7 a nm²", "face": "Rh(111)", "about": "Part of a network of reactions for the thermal atomic layer deposition of Rh on itself. The slab was cut from the crystal at rev-vdW-DF2's lattice (a = 3.811 Å), and is 6.6 Å thick, with its lowest 50% of atoms held. In rev-vdW-DF2's tests of this slab with Cl, CO and an adatom, a finer k-mesh than the energies' moved an energy of adsorption by up to 0.01 eV (0.6%), a wider cell (where the site was the same) by 0.04 eV (2.1%), and more held layers by 0.06 eV (3.0%), where the percentages are of those energies' mean size. The clean slab has no moment in rev-vdW-DF2, but r²SCAN+rVV10 has a magnetic state that is 3 meV an atom lower, which isn't used.", "method": "Plane-wave PAW DFT in our DFT code. rev-vdW-DF2 made the structures and vibrations, from starts that learned potentials proposed, and r²SCAN+rVV10, optB88-vdW and RPBE are single points on those structures. optB88-vdW is close kin to rev-vdW-DF2, so their agreement shows little. RPBE has no dispersion, so it binds large fragments too weakly, to the slab and to each other. A star marks what is adsorbed. Energies are electronic, with no zero-point energy unless they say so. PET-MAD ran with D3 dispersion. The slab is Rh100, with its lowest 50 atoms held, in a cell of 1.57 nm² by 25 Å, with a dipole correction. Its k-mesh is 2×2 shifted for structures and 3×3 for energies, which are extrapolated from a Gaussian smearing of 0.2 eV. Each energy had a search for lower electronic states. rev-vdW-DF2's also tested for a magnet, and the other methods have spin only where it found one. In a bond or a structure the slab's atoms are marked (s) and the layer's (l), and z is from the slab's highest atom under the layer alone. Atoms count as bonded within 1.22 times the sum of their covalent radii plus 0.1 Å, and hollows of different stacking aren't told apart. Wavenumbers are with the slab held still, so by the reduced mass the stretch of a bond to one of its atoms is too low, by up to about half where that atom is much the lighter. The layer is held still too, so the stretch of a heavy atom's bond to one of its light atoms can be several times too low. The layer's copies are spectators, and whatever the equation names is added to them. Every structure has that same count, which stay whole on the slab but are arranged anew, and its energy is taken against the layer alone, as its own search arranged it, which needn't be the lowest way. What is added can squeeze the spectators into the rest of a small cell, which can cost more than on a wide face at this coverage. Only a metal atom that is added, bare or in a complex, may bond to spectators, and not if one of its ligands is their like. Any other bond to one counts as another species, and so as another step. Whether such a layer would form, or last at a process's temperature, isn't tested here. Each reactant and product is at its lowest found, in a cell of its own with the whole layer. But RhCl(PF3)2* was sought by landing the free molecule, so a lower form may lie behind a barrier. A path may pass through such a form, and the values still count from the given one.", "the_layer_alone_in_rev-vdW-DF2": {"copies_by_their_bonds": {"H to 3 Rh": 20}}, "search": "The learned potential PET-MAD began 18 scans and 40 guesses with the bonds half made, tried tops in 112 further arrangements of the spectators, and refined the lowest. DFT tried 3 of its lowest paths, and a lower one may exist. Moves between sites, of the spectators too, are taken to be faster than the step.", "known_errors": ["Against 15 barriers of small molecules on Ru, Rh, Ir and NiAl, derived from measurements (three are those of functionals that match molecular beams, one of them RPBE), the mean absolute error was 0.41 eV (46% of the mean size) in rev-vdW-DF2, 0.50 (55%) in r²SCAN+rVV10, 0.35 (39%) in optB88-vdW and 0.16 (18%) in RPBE. On average rev-vdW-DF2 put the 7 from the gas 0.56 eV (77%) too low, the 5 splittings on the surface 0.29 eV (31%) too low and the 3 recombinations 0.28 eV (22%) too high. In rev-vdW-DF2, 29 differences between them of over 0.2 eV (0.87 on average) were 58% off, and 86% had the right sign. So rev-vdW-DF2 missed our pass mark (0.2 eV and 25%, with differences under 50% off and 85% right in sign). RPBE met it. Trends between faces are barely tested. No measured case had a halogen, a precursor or a large ligand, or was on Mo or a silicide.", "In all 26 whole reactions that were checked against tabulated enthalpies (of metal halides, carbonyls and RuO₄), all four methods put the way from the gaseous precursor to the film too far uphill, by a mean 1.6 to 1.9 eV a molecule (47% to 57% of the mean size). Their spread doesn't show this error, and how it's shared among the steps is unknown.", "That check is of clean faces. Among spectators only two values were checked, water's binding among O on Ru and CO's barrier to burning among O on Rh (with 0.44 of a layer, against the measured 0.5), and the mean absolute error was 0.18 eV (20% of the mean size) in rev-vdW-DF2, 0.33 (37%) in r²SCAN+rVV10, 0.18 (21%) in optB88-vdW and 0.27 (30%) in RPBE. These are too few for a pass.", "A lower arrangement may exist. A fragment that is no step's reactant has seldom had such a start.", "Of 161 random states and tops on covered faces, a search twice as long from another seed found one lower by over 0.1 eV for 29 (18%), by 1.12 eV at most, and only a higher one for 25. It found one for 1 of the 2 that had none.", "In 14 random cases with no spin in the narrower cells, VASP's r²SCAN+rVV10 gave the saddles' heights over their two ends within 0.008 eV of this program's on average (1.0% of their mean size), and 0.04 eV at worst."], "outcome": "The top is a saddle that was converged on DFT's forces, with a negative curvature along its mode. DFT relaxations from its two sides gave the structures before and after it. Those could stop at 0.05 eV/Å, so either may be a shelf and no true minimum.", "top_above_the_reactants_eV": {"covered": {"r²SCAN+rVV10": 0.55, "optB88-vdW": 0.67, "RPBE": 0.87}, "clean": {"rev-vdW-DF2": 0.13, "r²SCAN+rVV10": 0.19, "optB88-vdW": 0.13, "RPBE": 0.08}}, "top_above_the_free_molecule_eV": {"covered": {"r²SCAN+rVV10": -2.75, "optB88-vdW": -2.36, "RPBE": -0.3, "signs": "agree"}, "clean": {"rev-vdW-DF2": -3.2, "r²SCAN+rVV10": -3.67, "optB88-vdW": -3.27, "RPBE": -1.4}}, "rise_of_the_top_from_the_clean_face_eV": {"r²SCAN+rVV10": 0.92, "optB88-vdW": 0.9, "RPBE": 1.1, "signs": "agree"}, "entrance": "PET-MAD pressed the molecule through the layer onto the slab and lifted it off in several ways, and DFT relaxed only the highest point of the lowest one or two, with the height of its centre held and springs that keep its bonds from stretching far, which can raise it. A point whose layer then moved by over 0.8 Å is passed over, so the easiest way in may be lower. It lay 2.8 Å from the slab, and at -0.46 eV against the free molecule in rev-vdW-DF2. So no clear barrier over the gas was seen, but the potential may hide one further in.", "rates": {"about": "By transition-state theory, at kT/h over the highest in free energy of the top and the two sides, with no tunnelling, diffusion or count of equivalent paths. Where two fragments meet, a constant is per site, and is to be multiplied by both coverages. The adsorbate's atoms vibrate harmonically on a rigid slab, with imaginary modes and those under 50 cm⁻¹ raised to that, which understates the entropy of what is loosely bound. They leave out the layer's own vibrations and the entropy of its arrangements. The products apart have no energy here, so no rise to them is counted.", "°C": [200, 300, 400], "forward": {"rev-vdW-DF2_zero_point_change_to_the_top_eV": -0.02, "rev-vdW-DF2_prefactor_over_the_top_at_300_°C_per_s": "8.4e+11", "log10_rate_constant_per_s": {"rev-vdW-DF2": [5.4, 6.6, 7.4], "r²SCAN+rVV10": [6.3, 7.3, 8.0], "optB88-vdW": [5.0, 6.2, 7.1], "RPBE": [2.9, 4.5, 5.6], "range": [3.4, 2.8, 2.4], "range_without_RPBE": [1.3, 1.1, 0.9]}}, "from_the_gas": {"about": "Of an ideal gas that is trapped at every collision, and then either leaves or takes this step, on 15 sites a nm². It assumes a free way to where the path begins, which may be a ready hole in the layer, so the real chance may be orders of magnitude lower.", "collisions_per_site_and_s_at_10_Pa": [4600.0, 4100.0, 3800.0], "log10_chance_per_collision_if_the_way_in_is_free": {"rev-vdW-DF2": [0.0, 0.0, 0.0], "r²SCAN+rVV10": [0.0, 0.0, 0.0], "optB88-vdW": [0.0, 0.0, 0.0], "RPBE": [-3.5, -3.9, -4.1], "range": [3.5, 3.9, 4.1], "range_without_RPBE": [0.0, 0.0, 0.0]}}}, "in_rev-vdW-DF2": {"apart": {"RhCl(PF3)2*": "Rh to 3 Rh; Cl to 1 Rh"}, "along_the_path": {"before": {"eV_against_the_top_on_the_structures_mesh": -0.12, "parting_Rh1–P4_Å": 2.35, "bonded": "Rh to 3 Rh; Cl to 1 Rh; P to 1 Rh"}, "top": {"eV_against_the_top_on_the_structures_mesh": 0.0, "parting_Rh1–P4_Å": 2.5, "bonded": "Rh to 3 Rh; Cl to 1 Rh; P to 2 Rh"}, "after": {"eV_against_the_top_on_the_structures_mesh": -0.37, "parting_Rh1–P4_Å": 3.29, "bonded": "Rh to 3 Rh; Cl to 1 Rh; P to 1 Rh"}}, "at_the_top": {"bonds_to_the_slab_Å": {"Rh1–Rh(s)": [2.53, 2.62, 2.7], "Cl2–Rh(s)": [2.43], "P4–Rh(s)": [2.39, 2.56]}, "own_bonds_Å": {"Rh1–Cl2": 2.36, "Rh1–P4": 2.5, "F3–P4": 1.61, "P4–F5": 1.62, "P4–F6": 1.63, "Rh1–P8": 2.18, "F7–P8": 1.57, "P8–F9": 1.58, "P8–F10": 1.57}, "bader_charge_e": -0.26, "bader_charges_e": {"Rh1": 0.16, "Cl2": -0.38, "F3": -0.78, "P4": 2.2, "F5": -0.79, "F6": -0.79, "F7": -0.78, "P8": 2.49, "F9": -0.79, "F10": -0.79}, "work_function_eV": {"the_layer_alone": 5.44, "with_it": 5.68}, "wavenumbers_cm-1": "35i 42 49 55 67 75 89 97 104 138 162 172 186 192 207 212 256 277 287 350 353 379 483 491 656 705 740 819 837 841", "to_the_nearest_spectators_Å": ["P4–H(l) 2.52", "Cl2–H(l) 2.60", "F10–H(l) 2.88"], "structure_Å": "Rh1 0.00 0.00 2.09; Cl2 -1.92 1.33 2.45; F3 -0.28 -2.51 3.17; P4 1.01 -2.29 2.23; F5 2.03 -1.74 3.36; F6 1.59 -3.78 2.51; F7 1.20 0.68 5.04; P8 1.28 1.05 3.51; F9 1.09 2.61 3.63; F10 2.85 1.03 3.35; Rh(s) -1.02 -1.08 -0.07; Rh(s) 1.63 -1.11 0.25; Rh(s) 0.35 1.22 -0.10; Rh(s) -2.36 1.27 0.06; Rh(s) 0.34 -3.39 0.02; H(l) 3.15 -1.83 0.98; H(l) -3.83 0.41 0.94; H(l) 4.34 0.45 0.96"}}, "doubts": ["Some of these results are doubtful; see the notes after them."], "notes_on_the_results": {"doubts": ["On PET-MAD 12 of 64 starts of RhCl(PF3)2* on the clean face broke up, so it may split as it lands. Its state is only the lowest that stayed whole."]}, "run_times": ["a search for a fragment's layers with the learned potential PET-MAD (137 atoms): 1,607 s on 16 vCPUs (AMD EPYC).", "anneals by molecular dynamics, and relaxations with a learned potential, and not DFT (120 atoms): 125 s on one shared H100.", "relaxations with a learned potential, and not DFT (120 atoms): 1 s on one shared H100.", "rev-vdW-DF2 relaxation of a slab in our DFT code, 4 runs (120 atoms): 61 to 103 s each on 16 vCPUs (AMD EPYC).", "rev-vdW-DF2 single point on a slab in our DFT code, with a search for lower electronic states, 4 runs (120 to 130 atoms): 41 to 3,752 s each on 16 vCPUs (AMD EPYC, Intel Xeon).", "a search for a fragment's poses with the learned potential PET-MAD (110 atoms): 782 s on 16 vCPUs (AMD EPYC).", "a search for a step's saddles with the learned potential PET-MAD, 2 runs (110 to 130 atoms): 2,114 to 6,896 s each on 16 vCPUs (AMD EPYC, Intel Xeon).", "a search for a fragment's poses among spectators with the learned potential PET-MAD (130 atoms): 1,088 s on 16 vCPUs (AMD EPYC).", "rev-vdW-DF2 search for a saddle and its ends in our DFT code, with the learned potential PET-MAD choosing the steps (130 atoms): 12,876 s on 16 vCPUs (AMD EPYC).", "r²SCAN+rVV10 single point on a slab in our DFT code, with a search for lower electronic states, 2 runs (120 to 130 atoms): 307 to 1,144 s each on 16 vCPUs (AMD EPYC, Intel Xeon).", "optB88-vdW single point on a slab in our DFT code, with a search for lower electronic states, 2 runs (120 to 130 atoms): 83 to 199 s each on 16 vCPUs (AMD EPYC, Intel Xeon).", "RPBE single point on a slab in our DFT code, with a search for lower electronic states, 2 runs (120 to 130 atoms): 66 to 86 s each on 16 vCPUs (AMD EPYC).", "rev-vdW-DF2 force constants of an adsorbate by finite differences in our DFT code, 2 runs (130 atoms): 1,754 to 3,532 s each on 16 vCPUs (Intel Xeon)."]}